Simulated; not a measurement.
{"series": "AlCl2I* → AlCl2* + I*, on the clean faces of conductors", "what_changes": "the face", "about": "These values are gathered from the members' own records, and the series may have further members that aren't given here. A pair of members is compared in the methods that have both. The methods disagree on it if two put it in opposite orders, each by more than any stated margin, and it's otherwise too close to tell if one is within that margin. Signs are counted likewise. A percentage is null where the mean size is within the margin. Agreement between methods doesn't show that they're right.", "quantities": [{"quantity": "the reaction's energy, in eV", "methods_and_checks": ["Plane-wave PAW DFT. rev-vdW-DF2 made the structures and vibrations, from starts that learned potentials proposed, and r²SCAN+rVV10, optB88-vdW and RPBE are single points on those structures. optB88-vdW is close kin to rev-vdW-DF2, so their agreement shows little, and RPBE has no dispersion, so it binds large fragments too weakly. A star marks what is adsorbed. Each fragment is alone in its cell on a clean face, where a film that grows is crowded and rough. Energies are electronic, with no zero-point energy unless they say so. Against 9 binding energies of H, O and small molecules on Ru, Rh and Ir, derived from measurements, the mean absolute error was 0.33 eV (29% of the mean size) in rev-vdW-DF2, 0.49 (43%) in r²SCAN+rVV10, 0.33 (29%) in optB88-vdW and 0.29 (25%) in RPBE. In rev-vdW-DF2, all of them were too strong. RPBE's error is mostly that of NH₃ and two alkanes, which it binds too weakly or not at all. In rev-vdW-DF2, 7 differences between them of over 0.2 eV (0.61 on average) were 25% off, and 100% had the right sign. So rev-vdW-DF2 missed our pass mark (0.2 eV and 25%, with differences under 50% off and 85% right in sign). Trends between faces are barely tested. No measured case had a halogen, a precursor or a large ligand, or was on Mo or a compound. In all 26 whole reactions that were checked against tabulated enthalpies (of metal halides, carbonyls and RuO₄), all four methods put the way from the gaseous precursor to the film too far uphill, by a mean 1.6 to 1.9 eV a molecule (47% to 57% of the mean size). Their spread doesn't show this error, and how it's shared among the steps is unknown."], "members": [{"member": "Al₃Sc(111)", "rev-vdW-DF2": -0.14, "r²SCAN+rVV10": -0.17, "optB88-vdW": -0.13, "RPBE": -0.18}, {"member": "Al₃Ta(110)", "rev-vdW-DF2": 0.35, "r²SCAN+rVV10": 0.4, "optB88-vdW": 0.36, "RPBE": 0.22}, {"member": "Al₃Ti(110)", "rev-vdW-DF2": 0.07, "r²SCAN+rVV10": 0.06, "optB88-vdW": 0.08, "RPBE": -0.04}, {"member": "CoAl(110)", "note": "AlCl2I* has a pose 0.55 eV lower in rev-vdW-DF2 that counts as broken, though its Al–I distance is only 3.54 Å, so its energy depends on where a bond is taken to end.", "rev-vdW-DF2": -0.64, "r²SCAN+rVV10": -0.9, "optB88-vdW": -0.54, "RPBE": -0.59}, {"member": "D0₂₃-ZrAl₃(110)", "rev-vdW-DF2": -0.12, "r²SCAN+rVV10": -0.09, "optB88-vdW": -0.12, "RPBE": -0.24}, {"member": "IrAl(110)", "rev-vdW-DF2": -0.26, "r²SCAN+rVV10": -0.25, "optB88-vdW": -0.25, "RPBE": -0.32}, {"member": "NiAl(100)", "rev-vdW-DF2": -0.13, "r²SCAN+rVV10": -0.13, "optB88-vdW": -0.1, "RPBE": -0.19}, {"member": "NiAl(110)", "note": "AlCl2I* has a pose 0.21 eV lower in rev-vdW-DF2 that counts as broken, though its Al–I distance is only 3.42 Å, so its energy depends on where a bond is taken to end.", "rev-vdW-DF2": -0.28, "r²SCAN+rVV10": -0.42, "optB88-vdW": -0.21, "RPBE": -0.27}, {"member": "Ni₂Al₃(10-11)", "rev-vdW-DF2": -0.02, "r²SCAN+rVV10": 0.06, "optB88-vdW": -0.01, "RPBE": -0.14}, {"member": "RhAl(110)", "note": "AlCl2I* has a pose 0.44 eV lower in rev-vdW-DF2 that counts as broken, though its Al–I distance is only 3.53 Å, so its energy depends on where a bond is taken to end.", "rev-vdW-DF2": -0.53, "r²SCAN+rVV10": -0.53, "optB88-vdW": -0.5, "RPBE": -0.59}, {"member": "γ-TiAl(110)", "rev-vdW-DF2": 0.04, "r²SCAN+rVV10": 0.06, "optB88-vdW": 0.04, "RPBE": -0.03}, {"member": "η₂-CuAl(001)", "rev-vdW-DF2": -0.01, "r²SCAN+rVV10": 0.08, "optB88-vdW": 0.0, "RPBE": 0.13}, {"member": "θ-CuAl₂(001)", "rev-vdW-DF2": 0.03, "r²SCAN+rVV10": -0.12, "optB88-vdW": 0.04, "RPBE": 0.05}, {"member": "θ-CuAl₂(101)", "rev-vdW-DF2": -0.13, "r²SCAN+rVV10": -0.16, "optB88-vdW": -0.11, "RPBE": -0.16}], "agreement": {"margin": 0.05, "all methods but RPBE": {"on_each_member's_sign": {"agree": 10, "disagree": 0, "too_close_to_tell": 4}, "on_each_pair's_order": {"agree": 69, "disagree": 0, "too_close_to_tell": 22}}, "all methods": {"on_each_member's_sign": {"agree": 9, "disagree": 1, "too_close_to_tell": 4}, "on_each_pair's_order": {"agree": 65, "disagree": 6, "too_close_to_tell": 20}}, "r²SCAN+rVV10 against rev-vdW-DF2": {"on_each_member's_sign": {"agree": 10, "disagree": 0, "too_close_to_tell": 4}, "on_each_pair's_order": {"agree": 70, "disagree": 0, "too_close_to_tell": 21}, "mean_difference": -0.0243, "mean_absolute_difference_as_percent_of_the_mean_size": 32.7, "mean_absolute_difference_in_changes_between_members_as_percent_of_their_mean_size": 37.5}, "optB88-vdW against rev-vdW-DF2": {"on_each_member's_sign": {"agree": 10, "disagree": 0, "too_close_to_tell": 4}, "on_each_pair's_order": {"agree": 75, "disagree": 0, "too_close_to_tell": 16}, "mean_difference": 0.0229, "mean_absolute_difference_as_percent_of_the_mean_size": 11.6, "mean_absolute_difference_in_changes_between_members_as_percent_of_their_mean_size": 9.6}, "RPBE against rev-vdW-DF2": {"on_each_member's_sign": {"agree": 9, "disagree": 0, "too_close_to_tell": 5}, "on_each_pair's_order": {"agree": 71, "disagree": 1, "too_close_to_tell": 19}, "mean_difference": -0.0414, "mean_absolute_difference_as_percent_of_the_mean_size": 37.1, "mean_absolute_difference_in_changes_between_members_as_percent_of_their_mean_size": 30.5}}}, {"quantity": "the barrier, as the rise from the reactants to the highest of them, the top and the products, in eV", "methods_and_checks": ["Plane-wave PAW DFT. rev-vdW-DF2 made the structures and vibrations, from starts that learned potentials proposed, and r²SCAN+rVV10, optB88-vdW and RPBE are single points on those structures. optB88-vdW is close kin to rev-vdW-DF2, so their agreement shows little, and RPBE has no dispersion, so it binds large fragments too weakly. A star marks what is adsorbed. Each fragment is alone in its cell on a clean face, where a film that grows is crowded and rough. Energies are electronic, with no zero-point energy unless they say so. Against 15 barriers of small molecules on Ru, Rh, Ir and NiAl, derived from measurements (three are those of functionals that match molecular beams, one of them RPBE), the mean absolute error was 0.41 eV (46% of the mean size) in rev-vdW-DF2, 0.50 (55%) in r²SCAN+rVV10, 0.35 (39%) in optB88-vdW and 0.16 (18%) in RPBE. On average rev-vdW-DF2 put the 7 from the gas 0.56 eV (77%) too low, the 5 splittings on the surface 0.29 eV (31%) too low and the 3 recombinations 0.28 eV (22%) too high. In rev-vdW-DF2, 29 differences between them of over 0.2 eV (0.87 on average) were 58% off, and 86% had the right sign. So rev-vdW-DF2 missed our pass mark (0.2 eV and 25%, with differences under 50% off and 85% right in sign). RPBE met it. Trends between faces are barely tested. No measured case had a halogen, a precursor or a large ligand, or was on Mo or a silicide. In all 26 whole reactions that were checked against tabulated enthalpies (of metal halides, carbonyls and RuO₄), all four methods put the way from the gaseous precursor to the film too far uphill, by a mean 1.6 to 1.9 eV a molecule (47% to 57% of the mean size). Their spread doesn't show this error, and how it's shared among the steps is unknown."]}]}